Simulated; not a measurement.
{"formula": "CsAgNpS3", "space_group": "Cmcm", "property": "Mössbauer parameters", "of": {"nucleus": "237Np"}, "method": {"name": "r²SCAN+rVV10", "program": "dft", "known_error": "In our tests its isomer shifts missed 6 measured ones by 6 mm/s on average, of a range of 92."}, "notes": ["The parameters are for atoms at rest. They are calculated with harder PAW data than usual. Velocities are for the γ ray of 59.54 keV. The coupling is eQVzz, for the ground level's tabulated quadrupole moment Q of +3886 mb (Stone, IAEA, INDC(NDS)-0833, 2021).", "The isomer shift is against NpAl₂, from the density at the nucleus by a straight line that is fitted to the measured shifts of 6 sites. So few sites, of which only one is in a metal, make the known error itself unsure. The one of Np(VI) was missed by 16 mm/s when it was left out of the fit. We haven't compared this nucleus's calculated couplings with measured ones.", "Spin–orbit coupling is left out, which can move the gradients at and beside Np. In our tests it moved some heavy elements' by next to nothing, and Bi's in Bi₂Se₃ by over half.", "The gradients are those of the magnetic state, whose order, uneven filling of the orbitals or slight distortion can give a site a gradient or an asymmetry that the structure's symmetry forbids.", "The remaining notes are on the crystal's structure and ground state.", "A partly filled 5f shell has several states in r²SCAN, and a calculation can end in one that is up to 0.1 eV per atom above the lowest, with another gap and another ranking of the magnetic orders.", "The ground state's moments on neptunium are the spins alone, without the orbital moments that spin–orbit coupling brings. The real moments on neptunium, and their order, may be quite different, or they may vanish.", "r²SCAN puts the filled 5f levels of neptunium too high and the empty ones too low, so the real gap may be much wider than r²SCAN's.", "r²SCAN+rVV10 can choose the wrong magnetic order, or give one to a crystal that really has none."], "caution": "The crystal's structure or ground state is in some doubt; see the notes after the results.", "structure": {"cell": {"a": 4.102, "b": 15.105, "c": 10.474}, "sites": [["Cs", "4c", 0, 0.2589, 0.25], ["Ag", "4c", 0, 0.5447, 0.25], ["Np", "4a", 0, 0, 0], ["S", "4c", 0, 0.9456, 0.25], ["S", "8f", 0, 0.383, 0.5382]], "relaxed_in": "r²SCAN+rVV10", "starting_structure": "a measured one from the Crystallography Open Database"}, "values": {"sites": {"Np": {"isomer_shift_mm_per_s": 1, "quadrupole_coupling_mm_per_s": null}}}, "ground_state": {"method": "r²SCAN+rVV10", "program": "dft", "energy_above_hull_meV_per_atom": 0, "magnetic_order": "ferromagnetic", "kind_of_order_is_decided_in_this_method": false}, "notes_on_the_results": {"notes": ["At Np the calculation gives a quadrupole coupling eQVzz of −29.37 mm/s, from Vzz = −15.0 along a and η = 0.66, with Vzz in 10²¹ V/m².", "No quadrupole coupling is given as a value, since the f shell may be partly filled, and this calculation can't be relied on for which of its orbitals are filled.", "No hyperfine field is given, since at Np it usually comes mostly from the 5f electrons' orbital moment, which needs spin–orbit coupling.", "The remaining notes are on the crystal's structure and ground state.", "The magnetic order is undecided, since the lowest states are too close to rank with confidence."]}, "run_times": {"this_property": ["r²SCAN+rVV10 single point with electric field gradients (12 atoms, 120 k-points, spin-polarised, 800 eV cutoff): 7.0 min on 16 vCPUs (AMD EPYC)."]}}